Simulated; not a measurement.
{"material": "amorphous Mg₀.₆Sc₀.₄O₁.₂ on monolayer MoTe₂", "family": "amorphous insulators on monolayer channels", "design": {"channel": "MoTe2", "host": "Mg", "guest": "Sc", "share": 0.4, "nitrogen": 0}, "what": "one periodic stack of amorphous Mg₀.₆Sc₀.₄O₁.₂ and monolayer MoTe₂, with two interfaces", "formula": "Mg45Mo12Sc30H8O94Te24", "method": "A stack is periodic, with one perfect trigonal prismatic sheet of 12 formula units between the two faces of a film of the insulator. The film was melted and quenched alone by the learned potential PET-MAD, with every mass set to 25 u, and four hydrogens on each face, which extra anions balance (two H₂O in an oxide). Restraints kept it within 21 Å, the anions apart, and each hydrogen on an anion near its face. That potential, with D3's dispersion, laid the sheet on the film and set the stack's height. Then r²SCAN+rVV10 relaxed its atoms for up to about eight steps at Γ, and r²SCAN at one other k-point lined up the sheet and the film's middle by the potentials at their atoms. The insulator's edges are medians over 6 cells of the glass alone, which PET-MAD quenched and r²SCAN relaxed. They are from PBE0 with 1/ε∞ of exact exchange, in one snapshot of PET-MAD's zero-point and 300 K vibrations. The sheet is cut from the 2H crystal, as r²SCAN+rVV10 relaxes that. Its edges are the free sheet's in HSE06, each moved as spin–orbit coupling moves r²SCAN's. The code is our DFT code, but for the crystal, the spin–orbit shifts and the glass's ε∞, which are VASP's.", "check_against_measurements": {"summary": "This method failed its check, against 20 barriers for holes by photoemission on MoS₂ and WS₂ of one or more layers. A change of insulator was 1.31 eV off (root mean square), where 0.5 was allowed and predicting no change gives 1.28. The values were 1.0 eV off, and the worst, one each of TiO₂ and ZnO, 2.5 eV. Three changes of channel on silica were 0.95 eV off, against 0.57. Six conduction edges by internal photoemission were from 0.4 eV too low to 1.4 eV too high. These figures are from before hydrogen was tethered to the anions in the melt. The channel's gap, which the barrier for electrons subtracts, is unchecked, as are the density, the permittivity and the bonds.", "properties": {}}, "caveats": ["The barriers rest on the dipoles of the film's faces, which the potential and the assumed amount of hydrogen set, and the standard errors leave that out. The potential feels no long-range field, and nothing keeps a film unpolarised. So a stack's barriers are for the film's middle, between faces whose own can differ by 2 eV. An insulator that is grown on a sheet may meet it quite differently, and its screening of the sheet's gap isn't included.", "A stack has a gap if r²SCAN gives it over 0.3 eV at its one k-point. The others are averaged in, and the mean is unsound if they are the majority.", "By our own rule, a cell is partly crystallised if its cations' strongest Bragg peak is over half a perfect crystal's. Glassy ones have 0.15 to 0.4 of it, and some lie between.", "The hybrid's gaps of these glasses can miss those of real films by about 2 eV either way. Silica's is 9.9 eV against a measured 8.9 (Afanas'ev and Stesmans, 2000).", "The quick quench leaves defects in some films, such as molecules of water, or silicon with under four anions."], "this_stack": {"electron_barrier_ev": 2.831, "hole_barrier_ev": 1.666, "r2scan_gap_at_one_k_point_ev": 1.399}, "mean_of_all_stacks": {"electron_barrier_ev": 2.677, "hole_barrier_ev": 1.82, "percent_with_a_gap": 100.0}, "partly_crystallised": false, "strongest_bragg_peak_of_the_cations": 0.211, "closest_pair_across_without_hydrogen": {"atoms": "Te–Mg", "angstrom": 2.97}, "hydrogens_on_no_anion": 0, "oxygens_with_two_or_more_hydrogens": 0, "quench_ps": 14.7, "structure_from_learned_potential": {"lattice_angstrom": [[12.271, 0.0, 0.0], [-6.135, 10.627, 0.0], [0.0, 0.0, 24.882]], "sites_fractional": [["Mo", 0.2015, 0.6927, 0.0704], ["Te", 0.8621, 0.3577, 0.9966], ["Te", 0.8623, 0.3573, 0.1433], ["Mo", 0.3625, 0.0233, 0.0706], ["Te", 0.0319, 0.6927, 0.0022], ["Te", 0.0304, 0.6895, 0.1404], ["Mo", 0.199, 0.1904, 0.07], ["Te", 0.862, 0.8567, 0.9995], ["Te", 0.8615, 0.8575, 0.143], ["Mo", 0.3652, 0.525, 0.0701], ["Te", 0.031, 0.1929, 0.9995], ["Te", 0.0311, 0.1945, 0.1399], ["Mo", 0.5298, 0.8561, 0.0707], ["Te", 0.1976, 0.5246, 0.9972], ["Te", 0.1972, 0.5248, 0.1407], ["Mo", 0.5346, 0.3576, 0.0688], ["Te", 0.1973, 0.0241, 0.9977], ["Te", 0.1972, 0.0253, 0.1436], ["Mo", 0.6939, 0.6891, 0.0706], ["Te", 0.3661, 0.3576, 0.9982], ["Te", 0.3688, 0.3571, 0.1398], ["Mo", 0.8621, 0.0244, 0.0707], ["Te", 0.529, 0.69, 0.9971], ["Te", 0.5295, 0.6899, 0.1435], ["Mo", 0.6982, 0.1916, 0.0706], ["Te", 0.3646, 0.8573, 0.9976], ["Te", 0.3643, 0.8581, 0.1432], ["Mo", 0.8604, 0.5211, 0.0705], ["Te", 0.5302, 0.1883, 0.9977], ["Te", 0.5308, 0.1911, 0.1422], ["Mo", 0.0312, 0.8619, 0.0713], ["Te", 0.698, 0.5253, 0.997], ["Te", 0.6957, 0.5233, 0.1429], ["Mo", 0.0281, 0.3609, 0.0697], ["Te", 0.6956, 0.0234, 0.9985], ["Te", 0.6965, 0.024, 0.1432], ["O", 0.8755, 0.5855, 0.4355], ["O", 0.3213, 0.1639, 0.5312], ["O", 0.6455, 0.4338, 0.3938], ["O", 0.6674, 0.2724, 0.7036], ["O", 0.5307, 0.5725, 0.4128], ["O", 0.7932, 0.0134, 0.7693], ["Mg", 0.2033, 0.3481, 0.7466], ["O", 0.5327, 0.6035, 0.2859], ["Mg", 0.9198, 0.3132, 0.3331], ["Mg", 0.2482, 0.5725, 0.4822], ["Mg", 0.6975, 0.4456, 0.3173], ["O", 0.0434, 0.7689, 0.6643], ["O", 0.819, 0.8264, 0.8414], ["Mg", 0.3857, 0.5851, 0.5819], ["Mg", 0.1591, 0.288, 0.2937], ["Sc", 0.313, 0.1798, 0.7665], ["Mg", 0.5455, 0.8583, 0.6327], ["O", 0.649, 0.8166, 0.6789], ["Sc", 0.3133, 0.8969, 0.6742], ["O", 0.8184, 0.1248, 0.3349], ["O", 0.8392, 0.5202, 0.6951], ["Mg", 0.0431, 0.264, 0.875], ["O", 0.4213, 0.7125, 0.5134], ["O", 0.678, 0.6104, 0.509], ["O", 0.0997, 0.4165, 0.3116], ["O", 0.7925, 0.6253, 0.3047], ["O", 0.2267, 0.3521, 0.8884], ["O", 0.9597, 0.3103, 0.704], ["Sc", 0.8513, 0.3652, 0.6674], ["O", 0.8028, 0.7656, 0.3909], ["Sc", 0.043, 0.6387, 0.7157], ["O", 0.2816, 0.8576, 0.8284], ["Mg", 0.8185, 0.9051, 0.6487], ["Mg", 0.2643, 0.7084, 0.5705], ["Mg", 0.1357, 0.0248, 0.5164], ["O", 0.0687, 0.1392, 0.5187], ["O", 0.1328, 0.0154, 0.6045], ["Sc", 0.6003, 0.1192, 0.6569], ["Mg", 0.9666, 0.8985, 0.424], ["O", 0.948, 0.8869, 0.5016], ["Mg", 0.9414, 0.0472, 0.3393], ["O", 0.8798, 0.0103, 0.4185], ["O", 0.2589, 0.463, 0.681], ["Sc", 0.3393, 0.516, 0.8414], ["O", 0.1226, 0.034, 0.7896], ["Sc", 0.5596, 0.4627, 0.5633], ["Mg", 0.4243, 0.9971, 0.562], ["O", 0.1542, 0.3807, 0.4822], ["O", 0.2318, 0.7331, 0.7212], ["O", 0.6282, 0.9741, 0.4159], ["O", 0.72, 0.4756, 0.6011], ["O", 0.3432, 0.4117, 0.3391], ["Sc", 0.1617, 0.3515, 0.4039], ["O", 0.0542, 0.1088, 0.2639], ["Sc", 0.2224, 0.0957, 0.3866], ["Mg", 0.6343, 0.6561, 0.6682], ["Mg", 0.7853, 0.1179, 0.585], ["Mg", 0.7325, 0.0755, 0.8308], ["O", 0.9968, 0.5227, 0.7798], ["Sc", 0.434, 0.4311, 0.2677], ["O", 0.2953, 0.2803, 0.4347], ["Sc", 0.8811, 0.0094, 0.5032], ["Mg", 0.232, 0.5283, 0.2587], ["O", 0.7927, 0.2686, 0.8147], ["O", 0.9694, 0.3132, 0.41], ["O", 0.4779, 0.3329, 0.6278], ["O", 0.787, 0.9082, 0.2899], ["O", 0.7978, 0.738, 0.6253], ["O", 0.9614, 0.6997, 0.5556], ["Mg", 0.8833, 0.1275, 0.7083], ["Mg", 0.1532, 0.8832, 0.7828], ["Mg", 0.703, 0.7259, 0.3132], ["Sc", 0.3005, 0.8525, 0.3228], ["Mg", 0.6309, 0.4027, 0.6737], ["O", 0.0241, 0.8227, 0.257], ["Sc", 0.3243, 0.1677, 0.6129], ["O", 0.0463, 0.2269, 0.7903], ["O", 0.9752, 0.0467, 0.6806], ["O", 0.575, 0.0436, 0.7887], ["O", 0.8283, 0.3966, 0.3067], ["O", 0.7405, 0.2479, 0.606], ["O", 0.0204, 0.4091, 0.8644], ["Mg", 0.5087, 0.0425, 0.4056], ["O", 0.2309, 0.2872, 0.5975], ["Mg", 0.3602, 0.3904, 0.6539], ["O", 0.4164, 0.4755, 0.5232], ["Mg", 0.2581, 0.8676, 0.4564], ["Mg", 0.1425, 0.5878, 0.8378], ["O", 0.6773, 0.835, 0.4907], ["Mg", 0.8042, 0.5975, 0.7526], ["Sc", 0.9765, 0.3514, 0.7853], ["Mg", 0.6203, 0.9255, 0.7324], ["O", 0.9913, 0.6351, 0.874], ["O", 0.3769, 0.7094, 0.6335], ["O", 0.5108, 0.0208, 0.3186], ["O", 0.2771, 0.0309, 0.3131], ["O", 0.6217, 0.8923, 0.8638], ["Sc", 0.8797, 0.6313, 0.6281], ["O", 0.684, 0.2128, 0.4113], ["Sc", 0.7412, 0.3753, 0.4423], ["O", 0.5268, 0.5791, 0.8379], ["Mg", 0.5337, 0.6402, 0.4878], ["O", 0.4293, 0.0844, 0.6269], ["Mg", 0.634, 0.2286, 0.7794], ["Mg", 0.7092, 0.8566, 0.4131], ["Sc", 0.0465, 0.1388, 0.6019], ["Mg", 0.1174, 0.0203, 0.6944], ["O", 0.3133, 0.6796, 0.3035], ["O", 0.6284, 0.5355, 0.7246], ["O", 0.5922, 0.7934, 0.3518], ["Mg", 0.7772, 0.9162, 0.8958], ["Sc", 0.8054, 0.1455, 0.4207], ["O", 0.7479, 0.5209, 0.823], ["O", 0.8215, 0.1413, 0.5022], ["O", 0.0341, 0.9358, 0.3503], ["Mg", 0.9789, 0.314, 0.5093], ["O", 0.9835, 0.2674, 0.5917], ["O", 0.5133, 0.3332, 0.2998], ["Sc", 0.1127, 0.4279, 0.6281], ["Sc", 0.2553, 0.3057, 0.5144], ["O", 0.4221, 0.1743, 0.3968], ["O", 0.1746, 0.6931, 0.4905], ["O", 0.1671, 0.9677, 0.4461], ["O", 0.3481, 0.3598, 0.7884], ["O", 0.4961, 0.261, 0.7893], ["Sc", 0.7186, 0.6047, 0.4296], ["O", 0.1182, 0.188, 0.3606], ["Sc", 0.4536, 0.376, 0.3897], ["Sc", 0.3351, 0.6488, 0.7176], ["O", 0.2053, 0.53, 0.5653], ["Mg", 0.8212, 0.7525, 0.5444], ["O", 0.9765, 0.7381, 0.7725], ["Sc", 0.9625, 0.741, 0.3319], ["Sc", 0.4336, 0.6221, 0.3529], ["Mg", 0.1206, 0.993, 0.2792], ["O", 0.1105, 0.7125, 0.3399], ["Mg", 0.1005, 0.8431, 0.5957], ["O", 0.8984, 0.086, 0.8728], ["O", 0.4851, 0.7565, 0.7704], ["Mg", 0.8851, 0.7058, 0.8432], ["Sc", 0.5488, 0.45, 0.7976], ["O", 0.348, 0.8694, 0.3939], ["O", 0.2683, 0.5535, 0.4034], ["O", 0.7313, 0.0646, 0.6651], ["O", 0.8561, 0.9994, 0.5825], ["O", 0.5053, 0.5534, 0.6194], ["Mg", 0.4335, 0.8143, 0.8382], ["O", 0.2601, 0.2132, 0.6956], ["O", 0.2235, 0.5091, 0.7806], ["Sc", 0.6446, 0.9718, 0.3273], ["Mg", 0.4454, 0.1816, 0.4776], ["O", 0.488, 0.9398, 0.688], ["Sc", 0.9861, 0.6043, 0.4965], ["O", 0.2644, 0.8589, 0.5898], ["Sc", 0.952, 0.0298, 0.8042], ["Sc", 0.5553, 0.8978, 0.4962], ["Mg", 0.8712, 0.4574, 0.8434], ["O", 0.8834, 0.416, 0.5065], ["Mg", 0.1642, 0.5881, 0.3539], ["O", 0.2598, 0.9928, 0.7218], ["O", 0.3141, 0.6514, 0.8711], ["Mg", 0.7344, 0.3559, 0.5547], ["O", 0.5737, 0.9714, 0.5705], ["O", 0.0187, 0.5211, 0.6436], ["O", 0.6072, 0.3311, 0.5017], ["O", 0.2692, 0.3989, 0.2375], ["Mg", 0.6259, 0.7572, 0.8182], ["Mg", 0.4573, 0.1543, 0.3177], ["O", 0.4368, 0.0073, 0.4844], ["H", 0.0072, 0.7685, 0.2267], ["H", 0.0203, 0.1025, 0.2284], ["H", 0.8231, 0.931, 0.2545], ["H", 0.8834, 0.4597, 0.2814], ["H", 0.2687, 0.8701, 0.8657], ["H", 0.0063, 0.6403, 0.9122], ["H", 0.2617, 0.2997, 0.8792], ["H", 0.485, 0.0051, 0.7853]]}, "structure_after_r2scan": {"lattice_angstrom": [[12.271, 0.0, 0.0], [-6.135, 10.627, 0.0], [0.0, 0.0, 24.882]], "sites_fractional": [["Mo", 0.2624, 0.7377, 0.0676], ["Te", 0.9154, 0.4043, 0.994], ["Te", 0.9167, 0.4051, 0.1431], ["Mo", 0.4074, 0.0608, 0.0686], ["Te", 0.0866, 0.7385, 0.0011], ["Te", 0.0866, 0.7372, 0.1364], ["Mo", 0.2584, 0.2364, 0.0683], ["Te", 0.9149, 0.9019, 0.996], ["Te", 0.9151, 0.9027, 0.1416], ["Mo", 0.4081, 0.5604, 0.0681], ["Te", 0.0812, 0.2364, 0.0006], ["Te", 0.083, 0.2382, 0.1365], ["Mo", 0.5827, 0.912, 0.0688], ["Te", 0.2493, 0.5683, 0.993], ["Te", 0.2501, 0.5707, 0.1407], ["Mo", 0.586, 0.4112, 0.068], ["Te", 0.2507, 0.0708, 0.994], ["Te", 0.25, 0.0706, 0.143], ["Mo", 0.7554, 0.7346, 0.0692], ["Te", 0.4187, 0.4028, 0.9941], ["Te", 0.4202, 0.4029, 0.1407], ["Mo", 0.9066, 0.0623, 0.0686], ["Te", 0.5828, 0.7368, 0.9994], ["Te", 0.5814, 0.736, 0.1379], ["Mo", 0.7588, 0.2376, 0.0693], ["Te", 0.4185, 0.9044, 0.9933], ["Te", 0.4166, 0.9034, 0.1429], ["Mo", 0.9081, 0.5621, 0.0684], ["Te", 0.584, 0.2358, 0.9994], ["Te", 0.5831, 0.236, 0.1378], ["Mo", 0.0853, 0.9139, 0.0687], ["Te", 0.75, 0.5708, 0.9943], ["Te", 0.7499, 0.5693, 0.1431], ["Mo", 0.0816, 0.4124, 0.0684], ["Te", 0.7487, 0.0713, 0.9953], ["Te", 0.7495, 0.0702, 0.1433], ["O", 0.8635, 0.576, 0.4344], ["O", 0.3091, 0.1537, 0.5311], ["O", 0.6314, 0.422, 0.3935], ["O", 0.6544, 0.2586, 0.7062], ["O", 0.5167, 0.5607, 0.4127], ["O", 0.7904, 0.0149, 0.771], ["Mg", 0.196, 0.3534, 0.7495], ["O", 0.5196, 0.5929, 0.2859], ["Mg", 0.9081, 0.3012, 0.331], ["Mg", 0.2365, 0.5612, 0.4817], ["Mg", 0.6848, 0.4342, 0.317], ["O", 0.0349, 0.7593, 0.6651], ["O", 0.8108, 0.8252, 0.8437], ["Mg", 0.3743, 0.572, 0.583], ["Mg", 0.1482, 0.2762, 0.2916], ["Sc", 0.2984, 0.1703, 0.7674], ["Mg", 0.5377, 0.8509, 0.633], ["O", 0.643, 0.8072, 0.6772], ["Sc", 0.3006, 0.8857, 0.6764], ["O", 0.8061, 0.1131, 0.3343], ["O", 0.8275, 0.5075, 0.696], ["Mg", 0.0523, 0.2697, 0.8757], ["O", 0.4091, 0.7055, 0.5134], ["O", 0.6664, 0.6, 0.5087], ["O", 0.0883, 0.4053, 0.3082], ["O", 0.78, 0.6147, 0.304], ["O", 0.2369, 0.3585, 0.8899], ["O", 0.9511, 0.3053, 0.7078], ["Sc", 0.8391, 0.3522, 0.6688], ["O", 0.7887, 0.7544, 0.391], ["Sc", 0.0325, 0.6288, 0.7168], ["O", 0.2068, 0.7945, 0.8327], ["Mg", 0.8137, 0.8927, 0.6482], ["Mg", 0.2601, 0.7007, 0.5691], ["Mg", 0.1238, 0.0144, 0.517], ["O", 0.0565, 0.1286, 0.5198], ["O", 0.1217, 0.0028, 0.6046], ["Sc", 0.5882, 0.1092, 0.6574], ["Mg", 0.953, 0.887, 0.4247], ["O", 0.9356, 0.8757, 0.5024], ["Mg", 0.9284, 0.0359, 0.3397], ["O", 0.868, 0.0002, 0.419], ["O", 0.2512, 0.4561, 0.6811], ["Sc", 0.3447, 0.5225, 0.8419], ["O", 0.116, 0.0313, 0.7962], ["Sc", 0.5481, 0.4512, 0.5625], ["Mg", 0.4122, 0.9883, 0.5631], ["O", 0.1408, 0.3691, 0.4821], ["O", 0.2226, 0.7184, 0.72], ["O", 0.6174, 0.9653, 0.4158], ["O", 0.7101, 0.4657, 0.6007], ["O", 0.329, 0.3997, 0.3381], ["Sc", 0.1492, 0.3395, 0.4033], ["O", 0.0465, 0.0973, 0.2607], ["Sc", 0.2091, 0.0838, 0.3863], ["Mg", 0.6255, 0.6451, 0.667], ["Mg", 0.7743, 0.1084, 0.586], ["Mg", 0.7226, 0.0708, 0.8312], ["O", 0.9895, 0.5191, 0.7832], ["Sc", 0.4229, 0.4202, 0.268], ["O", 0.2804, 0.2686, 0.4341], ["Sc", 0.8671, 0.9968, 0.5043], ["Mg", 0.2258, 0.5189, 0.2581], ["O", 0.7785, 0.2609, 0.8188], ["O", 0.9597, 0.303, 0.4073], ["O", 0.4689, 0.3216, 0.6263], ["O", 0.7766, 0.897, 0.2899], ["O", 0.7908, 0.7257, 0.6254], ["O", 0.9522, 0.6865, 0.5553], ["Mg", 0.8771, 0.122, 0.7078], ["Mg", 0.1259, 0.8717, 0.7865], ["Mg", 0.6898, 0.7152, 0.3138], ["Sc", 0.2896, 0.8429, 0.3241], ["Mg", 0.62, 0.3906, 0.6732], ["O", 0.0105, 0.8026, 0.2557], ["Sc", 0.3139, 0.1581, 0.6134], ["O", 0.0447, 0.2305, 0.7929], ["O", 0.9674, 0.0377, 0.6813], ["O", 0.5472, 0.0231, 0.7973], ["O", 0.8183, 0.3888, 0.3071], ["O", 0.7276, 0.2378, 0.6068], ["O", 0.026, 0.4135, 0.865], ["Mg", 0.4983, 0.0344, 0.4058], ["O", 0.2206, 0.2779, 0.598], ["Mg", 0.3507, 0.3789, 0.6553], ["O", 0.4045, 0.4658, 0.523], ["Mg", 0.2469, 0.8573, 0.4567], ["Mg", 0.1554, 0.5958, 0.831], ["O", 0.6648, 0.827, 0.4912], ["Mg", 0.7879, 0.5859, 0.7513], ["Sc", 0.9599, 0.3431, 0.7895], ["Mg", 0.6241, 0.9159, 0.7308], ["O", 0.9257, 0.6131, 0.8905], ["O", 0.3719, 0.7017, 0.6336], ["O", 0.4981, 0.01, 0.3184], ["O", 0.2623, 0.014, 0.3122], ["O", 0.6248, 0.8967, 0.8674], ["Sc", 0.8718, 0.617, 0.6281], ["O", 0.6737, 0.2031, 0.4113], ["Sc", 0.7294, 0.3654, 0.4418], ["O", 0.5268, 0.5754, 0.8386], ["Mg", 0.5224, 0.6315, 0.4882], ["O", 0.4145, 0.0701, 0.6299], ["Mg", 0.6161, 0.2154, 0.7832], ["Mg", 0.6968, 0.8466, 0.4137], ["Sc", 0.0365, 0.1301, 0.6021], ["Mg", 0.1073, 0.0038, 0.6901], ["O", 0.3024, 0.6694, 0.3037], ["O", 0.6128, 0.5209, 0.7228], ["O", 0.5796, 0.7825, 0.3523], ["Mg", 0.7806, 0.9213, 0.8977], ["Sc", 0.7966, 0.1371, 0.4208], ["O", 0.7289, 0.5066, 0.8206], ["O", 0.8118, 0.1323, 0.5028], ["O", 0.0209, 0.9226, 0.3511], ["Mg", 0.9681, 0.3042, 0.5121], ["O", 0.972, 0.2587, 0.5946], ["O", 0.5018, 0.3212, 0.2981], ["Sc", 0.1033, 0.4213, 0.6294], ["Sc", 0.243, 0.2952, 0.5146], ["O", 0.4082, 0.1627, 0.3964], ["O", 0.1633, 0.6824, 0.4898], ["O", 0.1555, 0.9577, 0.4465], ["O", 0.3384, 0.3547, 0.7869], ["O", 0.48, 0.2493, 0.7914], ["Sc", 0.7047, 0.5932, 0.4294], ["O", 0.1058, 0.1755, 0.3585], ["Sc", 0.4394, 0.366, 0.3902], ["Sc", 0.3362, 0.6465, 0.717], ["O", 0.1948, 0.5203, 0.5659], ["Mg", 0.8128, 0.7369, 0.5445], ["O", 0.9536, 0.727, 0.7732], ["Sc", 0.9492, 0.7274, 0.3335], ["Sc", 0.4208, 0.6122, 0.3527], ["Mg", 0.103, 0.9747, 0.2796], ["O", 0.0993, 0.703, 0.3414], ["Mg", 0.0912, 0.8302, 0.5954], ["O", 0.9065, 0.0901, 0.8765], ["O", 0.49, 0.7562, 0.7715], ["Mg", 0.8577, 0.694, 0.8438], ["Sc", 0.5369, 0.4391, 0.7968], ["O", 0.3391, 0.8613, 0.395], ["O", 0.254, 0.5404, 0.4025], ["O", 0.7213, 0.057, 0.6671], ["O", 0.8454, 0.991, 0.5838], ["O", 0.4951, 0.5414, 0.6192], ["Mg", 0.4481, 0.8277, 0.8373], ["O", 0.2542, 0.1961, 0.6934], ["O", 0.2315, 0.5184, 0.7807], ["Sc", 0.6314, 0.9612, 0.3287], ["Mg", 0.433, 0.1705, 0.4778], ["O", 0.4796, 0.9314, 0.6935], ["Sc", 0.9753, 0.5931, 0.4952], ["O", 0.255, 0.8469, 0.5908], ["Sc", 0.9519, 0.0343, 0.8067], ["Sc", 0.5436, 0.891, 0.4966], ["Mg", 0.8594, 0.4583, 0.8455], ["O", 0.8717, 0.4053, 0.5058], ["Mg", 0.1502, 0.5749, 0.3526], ["O", 0.2397, 0.9729, 0.7253], ["O", 0.3272, 0.6628, 0.8707], ["Mg", 0.7239, 0.3458, 0.5545], ["O", 0.5629, 0.9648, 0.572], ["O", 0.0042, 0.5104, 0.6442], ["O", 0.5954, 0.3211, 0.5015], ["O", 0.2602, 0.3882, 0.2341], ["Mg", 0.6247, 0.7549, 0.8219], ["Mg", 0.4428, 0.1419, 0.3175], ["O", 0.4268, 0.9978, 0.4853], ["H", 0.9371, 0.7555, 0.2337], ["H", 0.0138, 0.0929, 0.225], ["H", 0.8122, 0.9241, 0.2546], ["H", 0.8766, 0.4561, 0.284], ["H", 0.2176, 0.8163, 0.8703], ["H", 0.0117, 0.6588, 0.903], ["H", 0.2707, 0.3075, 0.8762], ["H", 0.4974, 0.9917, 0.7642]]}, "definitions": "The barrier for holes is the channel's valence edge less the insulator's, and that for electrons is the insulator's conduction edge less the channel's. By our own rule, the glass's valence edge passes over one filled level for every 20 anions, which in oxides usually puts it 0.2 to 0.7 eV under the highest, and with nitrogen can put it further. Its conduction edge passes over up to as many empty levels that are spread over fewer than ten atoms.", "run_times": ["r²SCAN and HSE06 on the channel in our DFT code, 2 runs (3 to 12 atoms): 17 to 235 s each on 16 vCPUs (AMD EPYC, Intel Xeon).", "melt, quench and vibrations of the glass with PET-MAD, 6 runs (121 atoms): 1,260 to 1,463 s each on 4 vCPUs (Intel Xeon).", "r²SCAN relaxation of the glass in our DFT code, 6 runs (121 atoms): 121 to 938 s each on 16 vCPUs (AMD EPYC).", "levels of the glass in our DFT code, once with HSE06 and twice with dielectric-dependent PBE0, 6 runs (121 atoms): 305 to 726 s each on 16 vCPUs (AMD EPYC, Intel Xeon).", "melt and quench of the film with PET-MAD, 16 runs (177 atoms): 2,925 to 3,679 s each on 4 vCPUs (AMD EPYC).", "relaxation of the sheet on the film with PET-MAD and D3, 16 runs (213 atoms): 441 to 1,087 s each on 4 vCPUs (AMD EPYC, Intel Xeon).", "r²SCAN+rVV10 relaxation of the stack in our DFT code, 16 runs (213 atoms): 95 to 365 s each on 16 vCPUs (AMD EPYC, Intel Xeon)."]}